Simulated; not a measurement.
{"material": "amorphous SiO₂/largely crystalline HfO₂ with an oxide layer of 75% Lu and 25% Ho", "family": "dipole layers between amorphous silica and largely crystalline hafnia", "design": {"dopant": "Ho", "codopant": "Lu", "share": 75}, "added_cations_1e14_per_cm2": {"Ho": 1.81, "Lu": 5.44}, "method": "Learned potentials made this structure. NEP89 quenched the two films, and PET-MAD relaxed them, and then, with every mass set to 25 u, melted the middle of the stack at 5000 K, held it at 3200 K for 4.5 ps, cooled it to 1400 K in 9 ps and then to 100 K, and relaxed it. r²SCAN in our DFT code at 500 eV (PAW, Γ point, dipole correction) then relaxed it for up to 12 steps, towards 0.12 eV/Å. Atoms tagged 0 stayed where the potentials put them, and those tagged 2 moved as one body. The undoped stacks' and crystalline oxides' values were calculated beforehand in our DFT code, with the same PAW files. A threshold shift is the vacuum step of a blank, which is the same stack with a layer of HfO₂, less this stack's. The learned potential is poor for open 4f shells, so it melted Y in place of Ho, and only the DFT relaxation tells the two apart. There Ho is trivalent, with its 4f electrons held in the core, so their levels are left out of the gap.", "check_against_measurements": "This method missed its check: for six elements, differences between mean shifts were 0.32 V off, where 0.25 was allowed and predicting no change gives 0.44. That supports a large change's direction, and not its size. The other quantities are unchecked. No measured shift was compared for Ho. No measured shift was compared for Lu.", "limits": "There is no silicon channel, gate metal or fixed charge, and the layer was put at the interface by hand. The potentials have no explicit long-range electrostatics. PET-MAD's energies favour large dipoles more than r²SCAN's do, so it probably exaggerates differences between layers. The slab's free faces can set its gap. The melt's height is fixed by an assumed volume for each oxide, which the added thickness mostly repeats.", "note": "This is one small glass. Its step scatters from glass to glass by 0.6 to 1.2 V, depending on the layer, so only the mean of many is a prediction. A state's shares are as our DFT code divides it among the atoms, and another division would give other shares.", "caution": "Some of these results are doubtful; see the notes after them.", "zero_of_the_shifts": "The blank only adds HfO₂ to HfO₂, which should shift nothing, yet its vacuum step lies 0.26 ± 0.05 V from that of the stack with no layer, for an unknown cause. So the zero of these shifts is unsure by about that much, and those from the blank were mostly more negative than the measured ones. This layer's mean shift is negative from the blank and positive from the stack with no layer, so the calculation doesn't show which way it moves a threshold.", "threshold_shift_of_all_cells_V": {"mean": -0.136, "standard_error": 0.077, "cells": 128, "mean_from_the_stack_with_no_layer": 0.129}, "r2SCAN": {"vacuum_step_hafnia_less_silica_eV": -2.289, "slab_gap_eV": 3.709, "highest_filled_state_shares": {"O": 0.92, "Si": 0.03, "Hf": 0.0, "Ho": 0.0, "Lu": 0.04}, "lowest_empty_state_shares": {"O": 0.4, "Si": 0.0, "Hf": 0.6, "Ho": 0.0, "Lu": 0.0}, "threshold_shift_V": 1.234, "largest_force_left_eV_per_angstrom": 0.038, "dopants": {"Ho": {"effective_coordination_number": 6.29, "oxygen_bond_angstrom": 2.296, "share_of_its_oxygens_on_Si": 0.5, "share_of_its_oxygens_on_Hf": 0.71}, "Lu": {"effective_coordination_number": 4.73, "oxygen_bond_angstrom": 2.189, "share_of_its_oxygens_on_Si": 0.5, "share_of_its_oxygens_on_Hf": 0.45}}, "Si_O_Si_bridges": 40, "oxygens_on_one_Si": 16, "O_O_bonds": 0}, "structure_from_the_learned_potentials": {"cell_angstrom": [10.5, 10.5, 29.0], "elements": "O Si O O O Si Si Si Si O O Si O O Si O O Si O O O Si O O O O O Si Si Si O O O O O Si O Si O Si O O O Si Si O O O Si Si O O Si O Si O O O O O O Si O O Si O O O O O O Si Hf O O Hf O Hf O Hf O O Hf O Hf O O O O O Hf Hf Hf O O Hf O O O Hf O Hf O Hf O O O O Hf Hf Hf Hf O Hf O O O Hf O O O O O Hf O Hf O O O O Hf O O O O Hf O O O O O Hf O O O Ho Lu O Lu O O O O Lu O Lu O O O Ho Lu O Lu O", "tags": "00010110100001111010110111100011010001011100000110011110100001100101011122221121112222111111222122112222111122111222211221212211111221112122221111111111111111111111", "positions_angstrom": [[9.705, 2.914, 5.253], [5.353, 4.503, 6.664], [2.316, 9.972, 5.778], [6.066, 3.663, 10.589], [0.91, 6.389, 7.593], [8.583, 5.92, 12.147], [2.919, 5.186, 13.831], [0.956, 6.766, 5.994], [3.09, 4.61, 18.644], [6.154, 0.969, 7.859], [7.594, 1.298, 5.691], [10.492, 2.656, 8.403], [0.578, 3.699, 7.308], [7.52, 8.673, 10.033], [4.867, 2.596, 11.019], [1.496, 7.193, 10.013], [2.216, 6.432, 14.757], [9.18, 1.547, 6.029], [5.427, 10.043, 9.958], [6.654, 5.392, 6.284], [0.951, 3.779, 11.636], [2.338, 8.075, 14.338], [1.204, 1.643, 8.781], [3.116, 8.2, 12.932], [9.708, 6.521, 13.119], [2.317, 3.838, 14.391], [8.852, 4.309, 11.987], [7.882, 5.614, 7.29], [3.874, 9.891, 6.314], [2.011, 6.292, 8.779], [9.515, 8.76, 16.094], [6.301, 6.257, 9.897], [5.508, 2.968, 6.147], [3.55, 3.437, 11.419], [10.183, 0.298, 5.68], [0.75, 9.684, 6.243], [4.953, 0.424, 5.611], [7.661, 7.154, 9.587], [9.308, 1.839, 7.628], [2.329, 4.424, 11.121], [1.81, 10.032, 10.38], [5.355, 1.744, 12.27], [0.666, 5.363, 5.171], [6.073, 1.426, 6.293], [3.725, 6.947, 6.476], [9.153, 5.271, 6.445], [5.13, 4.514, 8.285], [2.294, 4.853, 9.557], [9.942, 3.339, 11.313], [10.303, 4.247, 5.986], [4.221, 5.457, 6.019], [9.833, 3.33, 9.703], [0.88, 0.095, 9.222], [6.05, 9.127, 12.306], [6.29, 4.689, 9.386], [3.804, 10.355, 7.878], [9.836, 0.164, 9.821], [2.442, 7.147, 5.54], [4.506, 8.368, 6.239], [0.769, 9.697, 7.876], [0.193, 8.203, 5.777], [6.642, 9.688, 10.937], [10.067, 9.833, 12.307], [7.91, 7.113, 7.94], [4.909, 0.551, 8.828], [9.676, 1.864, 11.929], [7.689, 4.542, 8.511], [4.411, 1.837, 9.652], [3.37, 6.848, 8.073], [3.015, 8.665, 15.651], [8.757, 6.54, 10.626], [9.338, 0.383, 11.329], [0.922, 6.494, 23.39], [0.913, 2.492, 21.822], [0.921, 5.017, 22.006], [4.42, 1.24, 23.403], [0.526, 2.914, 17.829], [0.937, 2.183, 19.704], [2.671, 5.343, 23.823], [8.009, 2.184, 19.777], [7.694, 0.363, 11.394], [0.114, 2.016, 15.07], [6.169, 3.903, 22.296], [6.171, 0.092, 23.829], [0.918, 1.237, 23.402], [7.917, 10.27, 22.008], [6.121, 8.895, 20.215], [7.681, 8.753, 17.902], [3.451, 6.215, 18.773], [2.741, 1.188, 16.015], [6.463, 4.799, 18.561], [4.644, 1.9, 19.671], [7.92, 6.493, 23.393], [4.416, 7.74, 21.815], [0.92, 10.272, 22.001], [9.913, 4.768, 18.325], [2.668, 2.534, 23.777], [7.915, 2.493, 21.817], [7.994, 3.385, 18.054], [4.074, 10.271, 16.588], [6.172, 7.783, 23.77], [7.919, 1.241, 23.401], [4.42, 10.268, 22.014], [2.67, 3.901, 22.301], [9.749, 3.633, 20.139], [4.499, 3.75, 18.714], [4.535, 8.487, 17.725], [9.818, 4.825, 16.306], [6.169, 9.155, 22.298], [9.669, 9.158, 22.287], [1.7, 2.816, 15.994], [7.29, 8.712, 15.729], [2.67, 1.344, 19.841], [4.42, 6.488, 23.398], [2.663, 7.786, 23.768], [9.662, 2.537, 23.779], [7.915, 7.743, 21.808], [0.938, 8.002, 19.577], [0.815, 9.304, 18.134], [9.671, 5.348, 23.82], [4.419, 5.017, 22.007], [5.615, 7.653, 15.004], [9.67, 7.788, 23.758], [4.468, 7.86, 19.619], [4.416, 2.489, 21.818], [2.668, 9.154, 22.293], [5.769, 5.319, 16.769], [5.686, 10.391, 15.489], [8.277, 5.914, 18.786], [8.859, 0.744, 16.691], [7.662, 7.699, 19.651], [9.671, 0.093, 23.818], [6.17, 5.341, 23.821], [9.528, 8.676, 20.01], [6.418, 3.612, 20.215], [9.429, 9.887, 17.96], [2.665, 0.091, 23.822], [5.986, 6.443, 19.614], [7.919, 5.02, 22.005], [0.922, 7.742, 21.804], [6.166, 2.534, 23.772], [9.668, 3.905, 22.302], [4.612, 0.868, 18.054], [9.682, 0.976, 19.434], [0.83, 8.52, 14.113], [4.047, 6.679, 16.443], [6.633, 5.153, 14.779], [7.214, 2.976, 14.757], [8.866, 2.749, 16.065], [2.614, 5.59, 12.272], [4.498, 5.445, 14.131], [2.72, 8.733, 20.176], [7.953, 9.984, 14.3], [10.003, 6.782, 15.177], [6.473, 1.052, 19.844], [1.258, 8.467, 11.584], [7.937, 6.799, 15.401], [2.21, 3.999, 19.882], [2.583, 4.485, 17.107], [10.058, 10.332, 14.577], [5.235, 7.378, 12.957], [0.573, 6.304, 18.695], [6.516, 1.05, 13.841], [7.057, 6.072, 12.774]]}, "structure_after_r2SCAN": {"cell_angstrom": [10.5, 10.5, 29.0], "elements": "O Si O O O Si Si Si Si O O Si O O Si O O Si O O O Si O O O O O Si Si Si O O O O O Si O Si O Si O O O Si Si O O O Si Si O O Si O Si O O O O O O Si O O Si O O O O O O Si Hf O O Hf O Hf O Hf O O Hf O Hf O O O O O Hf Hf Hf O O Hf O O O Hf O Hf O Hf O O O O Hf Hf Hf Hf O Hf O O O Hf O O O O O Hf O Hf O O O O Hf O O O O Hf O O O O O Hf O O O Ho Lu O Lu O O O O Lu O Lu O O O Ho Lu O Lu O", "tags": "00010110100001111010110111100011010001011100000110011110100001100101011122221121112222111111222122112222111122111222211221212211111221112122221111111111111111111111", "positions_angstrom": [[9.705, 2.914, 5.253], [5.353, 4.503, 6.664], [2.316, 9.972, 5.778], [6.124, 3.64, 10.575], [0.91, 6.389, 7.593], [8.838, 5.985, 12.001], [3.154, 5.168, 13.65], [0.956, 6.766, 5.994], [3.504, 4.52, 18.379], [6.154, 0.969, 7.859], [7.594, 1.298, 5.691], [10.492, 2.656, 8.403], [0.578, 3.699, 7.308], [7.561, 8.613, 10.148], [4.921, 2.582, 11.0], [1.505, 7.167, 10.01], [2.474, 6.388, 14.627], [9.18, 1.547, 6.029], [5.492, 10.035, 9.93], [6.654, 5.392, 6.284], [1.065, 3.717, 11.599], [2.622, 8.031, 14.21], [1.204, 1.643, 8.781], [3.376, 8.155, 12.802], [10.028, 6.662, 12.848], [2.624, 3.782, 14.174], [9.036, 4.358, 12.025], [7.882, 5.614, 7.29], [3.874, 9.891, 6.314], [2.011, 6.292, 8.779], [9.854, 8.675, 15.918], [6.338, 6.249, 9.931], [5.508, 2.968, 6.147], [3.639, 3.463, 11.392], [10.183, 0.298, 5.68], [0.75, 9.684, 6.243], [4.953, 0.424, 5.611], [7.701, 7.134, 9.572], [9.308, 1.839, 7.628], [2.402, 4.411, 11.048], [1.851, 10.024, 10.352], [5.416, 1.709, 12.224], [0.666, 5.363, 5.171], [6.073, 1.426, 6.293], [3.725, 6.947, 6.476], [9.153, 5.271, 6.445], [5.13, 4.514, 8.285], [2.311, 4.83, 9.493], [10.042, 3.326, 11.306], [10.303, 4.247, 5.986], [4.221, 5.457, 6.019], [9.848, 3.334, 9.709], [0.912, 0.092, 9.208], [6.132, 9.295, 12.355], [6.301, 4.684, 9.379], [3.804, 10.355, 7.878], [9.862, 0.169, 9.789], [2.442, 7.147, 5.54], [4.506, 8.368, 6.239], [0.769, 9.697, 7.876], [0.193, 8.203, 5.777], [6.7, 9.732, 10.926], [10.178, 9.832, 12.247], [7.91, 7.113, 7.94], [4.909, 0.551, 8.828], [9.744, 1.862, 11.932], [7.689, 4.542, 8.511], [4.413, 1.826, 9.653], [3.37, 6.848, 8.073], [3.312, 8.57, 15.531], [8.904, 6.476, 10.442], [9.426, 0.39, 11.305], [1.346, 6.406, 23.112], [1.337, 2.404, 21.544], [1.345, 4.929, 21.728], [4.844, 1.152, 23.124], [0.938, 2.848, 17.584], [1.346, 2.09, 19.441], [3.095, 5.256, 23.544], [8.428, 2.107, 19.496], [7.777, 0.397, 11.365], [0.459, 1.943, 14.843], [6.593, 3.815, 22.018], [6.595, 0.004, 23.55], [1.342, 1.149, 23.124], [8.341, 10.183, 21.73], [6.541, 8.801, 19.952], [8.04, 8.681, 17.683], [3.86, 6.125, 18.519], [3.092, 1.103, 15.798], [6.875, 4.717, 18.277], [5.059, 1.824, 19.411], [8.344, 6.405, 23.114], [4.84, 7.653, 21.536], [1.344, 10.184, 21.722], [10.338, 4.698, 18.055], [3.092, 2.446, 23.498], [8.339, 2.406, 21.538], [8.393, 3.312, 17.779], [4.396, 10.173, 16.387], [6.596, 7.695, 23.492], [8.343, 1.154, 23.122], [4.844, 10.18, 21.735], [3.094, 3.814, 22.022], [10.165, 3.572, 19.87], [4.916, 3.663, 18.446], [4.972, 8.371, 17.459], [10.202, 4.743, 16.041], [6.593, 9.067, 22.02], [10.093, 9.07, 22.008], [2.051, 2.724, 15.755], [7.569, 8.608, 15.552], [3.079, 1.265, 19.601], [4.844, 6.4, 23.119], [3.087, 7.698, 23.489], [10.086, 2.45, 23.5], [8.339, 7.655, 21.529], [1.361, 7.932, 19.294], [1.22, 9.246, 17.876], [10.095, 5.26, 23.542], [4.843, 4.929, 21.729], [5.909, 7.563, 14.816], [10.094, 7.701, 23.479], [4.893, 7.769, 19.345], [4.84, 2.402, 21.539], [3.092, 9.066, 22.014], [6.116, 5.244, 16.518], [5.992, 10.29, 15.304], [8.691, 5.832, 18.505], [9.279, 0.699, 16.497], [8.076, 7.595, 19.392], [10.095, 0.006, 23.54], [6.594, 5.254, 23.542], [9.949, 8.581, 19.74], [6.837, 3.542, 19.941], [9.812, 9.793, 17.727], [3.089, 0.004, 23.543], [6.407, 6.351, 19.346], [8.343, 4.933, 21.727], [1.346, 7.655, 21.526], [6.59, 2.446, 23.493], [10.092, 3.817, 22.023], [4.991, 0.744, 17.844], [10.1, 0.896, 19.221], [1.13, 8.529, 13.983], [4.378, 6.585, 16.225], [6.906, 5.072, 14.528], [7.513, 2.915, 14.537], [9.198, 2.708, 15.79], [2.704, 5.615, 12.144], [4.744, 5.43, 13.896], [3.142, 8.648, 19.901], [8.249, 9.898, 14.188], [10.312, 6.733, 14.965], [6.895, 0.98, 19.58], [1.344, 8.432, 11.583], [8.258, 6.702, 15.201], [2.632, 3.919, 19.626], [2.989, 4.407, 16.849], [10.333, 10.3, 14.449], [5.476, 7.38, 12.766], [0.989, 6.243, 18.397], [6.754, 0.929, 13.628], [7.336, 6.186, 12.63]]}, "notes_on_the_results": {"known_limit": "Where our DFT code holds a lanthanide's 4f shell in the core, it uses pslibrary's PAW files with an added f projector. That projector was set by agreement with VASP, so a repeat in VASP isn't wholly independent. "}, "run_times": ["melt and quench of 2 cells with the learned potential PET-MAD, 64 runs (164 atoms): 2,231 to 6,120 s each on 4 vCPUs (AMD EPYC, Intel Xeon).", "r²SCAN relaxation in our DFT code, 128 runs (164 atoms): 119 to 1,340 s each on 16 vCPUs (AMD EPYC, Intel Xeon).", "HSE06 single point in our DFT code, 4 runs (164 atoms): 562 to 1,025 s each on 16 vCPUs (AMD EPYC, Intel Xeon)."]}